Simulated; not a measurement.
{"formula": "BP", "space_group": "F-43m", "property": "self-trapping of a carrier as a small polaron", "of": {"carrier": "hole"}, "method": {"name": "r²SCAN supercell at one k-point, searched from several distortions in PBEsol, with the carrier's self-interaction avoided by taking its energy from an orbital of the distorted, neutral cell and its forces from a run with a twentieth of it", "program": "VASP 6.6.1, with our DFT code for the permittivities", "known_error": "In 34 cases in oxides and halides, of which only three were free holes, it agreed with measurement on whether a carrier traps itself."}, "notes": ["The supercell has 54 atoms, and its images lie 9.6 Å apart. In that cell, at one mean-value k-point, away from Γ, VASP relaxed three starting distortions with PBEsol, in which none bound the hole, and then the likeliest of them with r²SCAN. In r²SCAN, at that k-point, the undistorted cell's highest filled orbital is 51% on B and 49% on P, counting only what lies within spheres about the atoms.", "A starting distortion around a single atom was calculated for B and P.", "The remaining notes are on the crystal's structure and ground state.", "The gap in r²SCAN is typically 20 to 30% too narrow, by our tests."], "structure": {"cell": {"a": 4.537}, "sites": [["B", "4a", 0, 0, 0], ["P", "4c", 0.25, 0.25, 0.25]], "relaxed_in": "r²SCAN", "starting_structure": "a measured one from the Crystallography Open Database"}, "values": {"trapping_energy_eV": 0.0}, "ground_state": {"method": "r²SCAN", "program": "our DFT code", "energy_above_hull_meV_per_atom": 0, "magnetic_order": "none"}, "notes_on_the_results": {"notes": ["No self-trapped hole was found. From the likeliest starting structure it spread too far to count as localised in both functionals, even when the forces that it exerts on the atoms were artificially increased. So the trapping energy is given as 0. A large polaron, wider than the cell, isn't ruled out."]}, "run_times": {"this_property": ["Our DFT code, r²SCAN single point (2 atoms, 7×7×7 k-mesh): 2 s on 4 vCPUs (AMD EPYC).", "Our DFT code, r²SCAN DFPT Γ-point phonons, permittivity and Born charges with their ground state (2 atoms, 7×7×7 k-mesh, 7×7×7 k-mesh for the density and further k-points of its own for the field's response): 4 s on 4 vCPUs (AMD EPYC)."]}}